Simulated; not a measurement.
{"material": "Ta(110) on Ti-ended Ti₅Si₃(0001) (Mn₅Si₃ structure)", "family": "metal films on silicides and a germanide", "design": {"metal": "Ta(110)", "substrate": "Ti5Si3(0001):Ti"}, "interface": "Ta(110) on Ti-ended Ti₅Si₃(0001) (Mn₅Si₃ structure)", "metal_structure": "bcc", "model": "A clean film on a clean face, at 0 K. It is strained to a common cell with at least six of its atoms to a layer, and never to a smaller one or a multiple of that, even where the two lattices match, so it usually meets the face at many different sites. The work of adhesion is the work to part them, or twice the metal's surface energy if that is less. The contact angle follows from it by the Young–Dupré equation.", "method": "r²SCAN+rVV10 with PAW at 450 eV, in the DFT code. The learned potential PET-MAD searched for the face's reconstruction and the film's placing, and DFT relaxed the lowest that it found, with the ceramic's lower half held and the film's outer layers rigid. There is no dipole correction. Each material's crystal and surface energy, and an insulator's band edges, were calculated once beforehand, and aren't among this design's timed runs.", "check_against_measurements": {"summary": "No measurement of wetting was found for these crystals, so the values are unchecked. On insulating oxides and halides, the same method's changes were 0.73 J/m² off, against 0.84 for predicting none.", "properties": {}}, "warnings": ["This face's ending names its highest atoms, or an ionic crystal's highest cation, which needn't make up its whole outer plane."], "caution": "Some of these results are doubtful; see the notes after them.", "work_of_adhesion_J_per_m2": 3.73, "work_to_part_J_per_m2": 3.73, "work_to_part_before_sides_relax_J_per_m2": 4.91, "work_to_part_by_PET_MAD_J_per_m2": 3.21, "contact_angle_degrees": 72, "metal_surface_energy_J_per_m2": 2.86, "ceramic_surface_energy_mean_of_both_faces_J_per_m2": 2.35, "first_layer_above_highest_ceramic_atom_angstrom": 1.24, "first_layer_to_nearest_ceramic_atom": {"Ta–Ti": {"least_angstrom": 2.26, "mean_angstrom": 2.7}, "Ta–Si": {"least_angstrom": 2.72, "mean_angstrom": 3.04}}, "in_the_top_angstrom_of_a_cell_of_the_bare_face": "2 Ti", "area_angstrom2": 143.5, "film_principal_strains": [0.0492, -0.0105], "angle_as_laid_between_film_shortest_in_plane_bond_and_face_shortest_repeat_degrees": 13.9, "k_mesh": [4, 2, 1], "crystals": ["Ti₅Si₃ is indexed in P63/mcm, with a = 7.432 Å, c = 5.100 Å, as DFT relaxed it. It started from the Crystallography Open Database's entry 1541130, which PET-MAD relaxed first."], "structure_relaxed_by_PET_MAD": {"cell_angstrom": [[-3.716, 6.436, 0.0], [-14.864, -12.872, 0.0], [0.0, 0.0, 28.504]], "elements": ["Ti", "Ti", "Ti", "Ti", "Ti", "Ti", "Ti", "Ti", "Ti", "Si", "Si", "Si", "Si", "Si", "Si", "Si", "Si", "Si", "Ti", "Ti", "Ti", "Ti", "Ti", "Ti", "Ti", "Ti", "Ti", "Ti", "Ti", "Ti", "Ti", "Ti", "Ti", "Si", "Si", "Si", "Si", "Si", "Si", "Si", "Si", "Si", "Ti", "Ti", "Ti", "Ti", "Ti", "Ti", "Ti", "Ti", "Ti", "Ti", "Ti", "Ti", "Ti", "Ti", "Ti", "Si", "Si", "Si", "Si", "Si", "Si", "Si", "Si", "Si", "Ti", "Ti", "Ti", "Ti", "Ti", "Ti", "Ti", "Ti", "Ti", "Ti", "Ti", "Ti", "Ti", "Ti", "Ti", "Si", "Si", "Si", "Si", "Si", "Si", "Si", "Si", "Si", "Ti", "Ti", "Ti", "Ti", "Ti", "Ti", "Ta", "Ta", "Ta", "Ta", "Ta", "Ta", "Ta", "Ta", "Ta", "Ta", "Ta", "Ta", "Ta", "Ta", "Ta", "Ta", "Ta", "Ta", "Ta", "Ta", "Ta", "Ta", "Ta", "Ta", "Ta", "Ta", "Ta", "Ta", "Ta", "Ta", "Ta", "Ta", "Ta", "Ta", "Ta", "Ta", "Ta", "Ta", "Ta", "Ta", "Ta", "Ta", "Ta", "Ta", "Ta", "Ta", "Ta", "Ta", "Ta", "Ta", "Ta", "Ta", "Ta", "Ta", "Ta", "Ta", "Ta", "Ta", "Ta", "Ta", "Ta", "Ta", "Ta", "Ta", "Ta", "Ta", "Ta", "Ta", "Ta", "Ta", "Ta", "Ta"], "positions_angstrom": [[-16.707, -6.435, 5.673], [-5.559, 0.001, 5.673], [-9.275, -6.435, 5.673], [-12.084, -8.059, 5.672], [-4.653, 4.814, 5.672], [-8.369, -1.622, 5.672], [-12.084, -4.812, 5.672], [-15.8, -11.248, 5.672], [-8.368, 1.624, 5.672], [-14.02, -6.435, 5.5], [-2.872, 0.001, 5.5], [-10.304, 0.001, 5.5], [-13.426, -10.383, 5.5], [-5.994, 2.489, 5.5], [-9.71, -3.947, 5.5], [-13.426, -2.487, 5.503], [-17.142, -8.924, 5.503], [-5.994, -2.487, 5.503], [-14.863, -4.291, 6.614], [-3.716, 2.146, 6.614], [-7.431, -4.291, 6.614], [-14.862, -8.58, 6.614], [-3.714, -2.144, 6.614], [-11.146, -2.144, 6.614], [-12.982, -6.435, 8.087], [-1.835, 0.001, 8.087], [-9.267, 0.001, 8.087], [-13.945, -11.282, 8.088], [-6.514, 1.591, 8.088], [-10.23, -4.845, 8.088], [-10.229, -8.026, 8.089], [-17.661, -8.026, 8.089], [-6.513, -1.59, 8.089], [-15.634, -6.436, 8.052], [-4.486, 0.0, 8.052], [-8.202, -6.436, 8.052], [-12.62, -8.986, 8.053], [-5.188, 3.886, 8.053], [-8.904, -2.55, 8.053], [-12.62, -3.885, 8.052], [-16.336, -10.321, 8.052], [-5.188, -3.885, 8.052], [-14.864, -8.581, 9.327], [-3.716, -2.145, 9.327], [-11.148, -2.145, 9.327], [-14.864, -4.291, 9.327], [-3.716, 2.145, 9.327], [-7.432, -4.291, 9.327], [-16.714, -6.464, 10.628], [-5.579, 0.02, 10.579], [-9.315, -6.423, 10.615], [-12.083, -8.062, 10.584], [-4.62, 4.843, 10.647], [-8.363, -1.578, 10.6], [-12.094, -4.833, 10.624], [-0.924, 1.6, 10.628], [-8.36, 1.634, 10.654], [-14.071, -6.48, 10.627], [-2.914, 0.012, 10.626], [-10.361, 0.024, 10.631], [-13.404, -10.372, 10.605], [-5.949, 2.542, 10.642], [-9.701, -3.887, 10.628], [-13.419, -2.528, 10.606], [-2.242, 3.901, 10.604], [-5.976, -2.505, 10.633], [-14.858, -4.337, 11.86], [-3.635, 2.189, 11.927], [-7.444, -4.254, 11.914], [-14.881, -8.702, 11.924], [-3.688, -2.129, 11.901], [-11.212, -2.112, 11.906], [-12.927, -6.472, 13.138], [-1.806, -0.028, 13.162], [-9.364, 0.077, 13.204], [-13.863, -11.428, 13.122], [-6.528, 1.665, 13.198], [-10.296, -4.768, 13.169], [-10.27, -8.036, 13.138], [-2.675, 4.745, 13.266], [-6.533, -1.496, 13.178], [-15.53, -6.569, 13.182], [-4.544, 0.092, 13.081], [-8.323, -6.367, 13.276], [-12.606, -9.001, 13.086], [-5.111, 3.881, 13.317], [-8.909, -2.437, 13.194], [-12.697, -3.921, 13.28], [-1.386, 2.462, 13.419], [-5.204, -3.807, 13.328], [-14.574, -8.924, 14.695], [-3.691, -1.89, 14.337], [-11.228, -2.11, 14.263], [-14.941, -4.316, 14.332], [-3.775, 2.006, 14.57], [-7.521, -4.208, 14.386], [-12.799, -5.344, 15.827], [-15.962, -1.557, 15.691], [-16.284, -4.254, 16.321], [-16.006, -6.906, 15.866], [-18.878, -5.2, 15.644], [-18.922, -7.9, 15.655], [-16.92, -9.654, 16.084], [-21.372, -6.485, 16.197], [-20.936, -9.742, 16.042], [-20.548, -12.537, 15.71], [-24.041, -8.775, 16.073], [-23.312, -11.439, 15.758], [-23.077, -14.303, 15.771], [-26.211, -10.615, 16.657], [-25.672, -13.314, 16.083], [-25.224, -16.387, 16.119], [-28.451, -12.731, 15.709], [-13.36, -2.654, 16.055], [-11.873, -4.429, 18.337], [-15.155, -0.815, 18.298], [-14.711, -3.604, 18.417], [-14.365, -6.457, 18.232], [-17.87, -2.859, 18.061], [-17.368, -5.728, 18.328], [-16.904, -8.513, 18.427], [-20.198, -5.065, 18.354], [-19.799, -7.973, 18.336], [-19.226, -10.824, 18.059], [-22.676, -7.327, 18.375], [-22.2, -10.238, 18.394], [-21.774, -13.014, 18.285], [-25.041, -9.35, 18.544], [-24.582, -12.312, 18.373], [-24.231, -15.156, 18.392], [-27.666, -11.673, 18.459], [-27.086, -14.458, 18.362], [-13.14, -5.454, 20.673], [-16.443, -1.878, 20.673], [-16.03, -4.739, 20.673], [-15.617, -7.599, 20.673], [-18.92, -4.024, 20.673], [-18.507, -6.884, 20.673], [-18.094, -9.745, 20.673], [-21.397, -6.169, 20.673], [-20.984, -9.03, 20.673], [-20.571, -11.89, 20.673], [-23.874, -8.314, 20.673], [-23.462, -11.175, 20.673], [-23.049, -14.035, 20.673], [-26.352, -10.46, 20.673], [-25.939, -13.32, 20.673], [-25.526, -16.181, 20.673], [-28.829, -12.605, 20.673], [-13.552, -2.593, 20.673], [-11.901, -4.381, 23.004], [-15.204, -0.806, 23.004], [-14.791, -3.666, 23.004], [-14.378, -6.527, 23.004], [-17.681, -2.951, 23.004], [-17.268, -5.812, 23.004], [-16.855, -8.672, 23.004], [-20.158, -5.096, 23.004], [-19.746, -7.957, 23.004], [-19.333, -10.817, 23.004], [-22.636, -7.242, 23.004], [-22.223, -10.102, 23.004], [-21.81, -12.963, 23.004], [-25.113, -9.387, 23.004], [-24.7, -12.248, 23.004], [-24.287, -15.108, 23.004], [-27.59, -11.532, 23.004], [-27.177, -14.393, 23.004]]}, "structure_relaxed_by_DFT": {"cell_angstrom": [[-3.716, 6.436, 0.0], [-14.864, -12.872, 0.0], [0.0, 0.0, 28.504]], "elements": ["Ti", "Ti", "Ti", "Ti", "Ti", "Ti", "Ti", "Ti", "Ti", "Si", "Si", "Si", "Si", "Si", "Si", "Si", "Si", "Si", "Ti", "Ti", "Ti", "Ti", "Ti", "Ti", "Ti", "Ti", "Ti", "Ti", "Ti", "Ti", "Ti", "Ti", "Ti", "Si", "Si", "Si", "Si", "Si", "Si", "Si", "Si", "Si", "Ti", "Ti", "Ti", "Ti", "Ti", "Ti", "Ti", "Ti", "Ti", "Ti", "Ti", "Ti", "Ti", "Ti", "Ti", "Si", "Si", "Si", "Si", "Si", "Si", "Si", "Si", "Si", "Ti", "Ti", "Ti", "Ti", "Ti", "Ti", "Ti", "Ti", "Ti", "Ti", "Ti", "Ti", "Ti", "Ti", "Ti", "Si", "Si", "Si", "Si", "Si", "Si", "Si", "Si", "Si", "Ti", "Ti", "Ti", "Ti", "Ti", "Ti", "Ta", "Ta", "Ta", "Ta", "Ta", "Ta", "Ta", "Ta", "Ta", "Ta", "Ta", "Ta", "Ta", "Ta", "Ta", "Ta", "Ta", "Ta", "Ta", "Ta", "Ta", "Ta", "Ta", "Ta", "Ta", "Ta", "Ta", "Ta", "Ta", "Ta", "Ta", "Ta", "Ta", "Ta", "Ta", "Ta", "Ta", "Ta", "Ta", "Ta", "Ta", "Ta", "Ta", "Ta", "Ta", "Ta", "Ta", "Ta", "Ta", "Ta", "Ta", "Ta", "Ta", "Ta", "Ta", "Ta", "Ta", "Ta", "Ta", "Ta", "Ta", "Ta", "Ta", "Ta", "Ta", "Ta", "Ta", "Ta", "Ta", "Ta", "Ta", "Ta"], "positions_angstrom": [[-16.707, -6.435, 5.673], [-5.559, 0.001, 5.673], [-9.275, -6.435, 5.673], [-12.084, -8.059, 5.672], [-4.653, 4.814, 5.672], [-8.369, -1.622, 5.672], [-12.084, -4.812, 5.672], [-15.8, -11.248, 5.672], [-8.368, 1.624, 5.672], [-14.02, -6.435, 5.5], [-2.872, 0.001, 5.5], [-10.304, 0.001, 5.5], [-13.426, -10.383, 5.5], [-5.994, 2.489, 5.5], [-9.71, -3.947, 5.5], [-13.426, -2.487, 5.503], [-17.142, -8.924, 5.503], [-5.994, -2.487, 5.503], [-14.863, -4.291, 6.614], [-3.716, 2.146, 6.614], [-7.431, -4.291, 6.614], [-14.862, -8.58, 6.614], [-3.714, -2.144, 6.614], [-11.146, -2.144, 6.614], [-12.982, -6.435, 8.087], [-1.835, 0.001, 8.087], [-9.267, 0.001, 8.087], [-13.945, -11.282, 8.088], [-6.514, 1.591, 8.088], [-10.23, -4.845, 8.088], [-10.229, -8.026, 8.089], [-17.661, -8.026, 8.089], [-6.513, -1.59, 8.089], [-15.634, -6.436, 8.052], [-4.486, 0.0, 8.052], [-8.202, -6.436, 8.052], [-12.62, -8.986, 8.053], [-5.188, 3.886, 8.053], [-8.904, -2.55, 8.053], [-12.62, -3.885, 8.052], [-16.336, -10.321, 8.052], [-5.188, -3.885, 8.052], [-14.864, -8.581, 9.327], [-3.716, -2.145, 9.327], [-11.148, -2.145, 9.327], [-14.864, -4.291, 9.327], [-3.716, 2.145, 9.327], [-7.432, -4.291, 9.327], [-16.721, -6.459, 10.593], [-5.579, 0.027, 10.568], [-9.314, -6.425, 10.586], [-12.086, -8.061, 10.579], [-4.624, 4.844, 10.604], [-8.373, -1.588, 10.598], [-12.097, -4.835, 10.606], [-0.922, 1.602, 10.616], [-8.366, 1.637, 10.637], [-14.07, -6.473, 10.62], [-2.911, 0.012, 10.608], [-10.36, 0.024, 10.621], [-13.404, -10.366, 10.602], [-5.959, 2.544, 10.621], [-9.703, -3.9, 10.609], [-13.419, -2.523, 10.585], [-2.246, 3.905, 10.583], [-5.98, -2.494, 10.62], [-14.848, -4.324, 11.848], [-3.651, 2.183, 11.895], [-7.442, -4.243, 11.898], [-14.874, -8.686, 11.903], [-3.69, -2.124, 11.886], [-11.194, -2.134, 11.872], [-12.941, -6.476, 13.097], [-1.807, -0.024, 13.112], [-9.335, 0.08, 13.175], [-13.887, -11.425, 13.099], [-6.522, 1.665, 13.171], [-10.294, -4.79, 13.144], [-10.263, -8.057, 13.138], [-2.691, 4.752, 13.184], [-6.552, -1.485, 13.162], [-15.554, -6.562, 13.145], [-4.546, 0.086, 13.087], [-8.309, -6.37, 13.234], [-12.629, -9.012, 13.095], [-5.129, 3.886, 13.295], [-8.923, -2.457, 13.233], [-12.682, -3.936, 13.308], [-1.393, 2.475, 13.393], [-5.187, -3.788, 13.326], [-14.653, -8.83, 14.681], [-3.678, -1.859, 14.362], [-11.258, -2.078, 14.252], [-14.936, -4.345, 14.302], [-3.776, 2.034, 14.517], [-7.479, -4.231, 14.362], [-12.794, -5.381, 15.804], [-15.944, -1.564, 15.632], [-16.286, -4.204, 16.305], [-16.107, -6.838, 15.791], [-18.865, -5.161, 15.614], [-18.913, -7.839, 15.592], [-16.994, -9.654, 16.042], [-21.37, -6.43, 16.174], [-20.884, -9.709, 16.03], [-20.556, -12.515, 15.694], [-24.043, -8.82, 16.033], [-23.306, -11.488, 15.727], [-23.053, -14.299, 15.775], [-26.259, -10.627, 16.609], [-25.652, -13.3, 16.047], [-25.216, -16.401, 16.031], [-28.448, -12.745, 15.678], [-13.342, -2.686, 16.006], [-11.844, -4.468, 18.27], [-15.135, -0.85, 18.223], [-14.671, -3.634, 18.37], [-14.361, -6.46, 18.172], [-17.804, -2.861, 18.076], [-17.336, -5.747, 18.291], [-16.85, -8.523, 18.356], [-20.158, -5.086, 18.295], [-19.721, -8.014, 18.28], [-19.211, -10.883, 18.013], [-22.622, -7.386, 18.31], [-22.173, -10.3, 18.31], [-21.736, -13.073, 18.233], [-25.021, -9.396, 18.46], [-24.557, -12.344, 18.309], [-24.226, -15.17, 18.324], [-27.635, -11.714, 18.402], [-27.071, -14.496, 18.305], [-13.102, -5.489, 20.569], [-16.405, -1.913, 20.569], [-15.992, -4.774, 20.569], [-15.579, -7.634, 20.569], [-18.882, -4.058, 20.569], [-18.469, -6.919, 20.569], [-18.056, -9.779, 20.569], [-21.359, -6.204, 20.569], [-20.946, -9.064, 20.569], [-20.533, -11.925, 20.569], [-23.836, -8.349, 20.569], [-23.424, -11.21, 20.569], [-23.011, -14.07, 20.569], [-26.314, -10.494, 20.569], [-25.901, -13.355, 20.569], [-25.488, -16.215, 20.569], [-28.791, -12.64, 20.569], [-13.514, -2.628, 20.569], [-11.863, -4.416, 22.899], [-15.166, -0.84, 22.899], [-14.753, -3.701, 22.899], [-14.34, -6.561, 22.899], [-17.643, -2.986, 22.899], [-17.23, -5.846, 22.899], [-16.818, -8.707, 22.899], [-20.12, -5.131, 22.899], [-19.708, -7.992, 22.899], [-19.295, -10.852, 22.899], [-22.598, -7.276, 22.899], [-22.185, -10.137, 22.899], [-21.772, -12.997, 22.899], [-25.075, -9.422, 22.899], [-24.662, -12.282, 22.899], [-24.249, -15.143, 22.899], [-27.552, -11.567, 22.899], [-27.14, -14.428, 22.899]]}, "notes_on_the_results": {"warnings": ["The first layer's atoms have moved sideways against one another by 0.6 Å in rms, so that layer has turned or rearranged under the rest of the film, and the results are for that structure. In PET-MAD this placing takes 3.21 J/m² to part, against a median of 3.16 for all 16.", "The ceramic's highest atom, from which the height is taken, is one Ti that stands 0.26 Å higher than the top of the bare face. It needn't have risen alone."]}, "run_times": ["search of a film's placings with PET-MAD (168 atoms): 141 s on 16 vCPUs (Intel Xeon).", "r²SCAN+rVV10 relaxation of a slab (168 atoms): 1,018 s on 60 vCPUs (AMD EPYC).", "r²SCAN+rVV10 relaxation of a slab, 4 runs (72 to 96 atoms): 59 to 1,165 s each on 16 vCPUs (AMD EPYC)."]}